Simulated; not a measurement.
{"formula": "Bi3Te4O10Cl5", "space_group": "C2/m", "property": "electronic permittivity and Born charges", "method": {"name": "HSE06 perturbation theory, with the ions held, on the structure from r²SCAN+rVV10", "program": "dft", "known_error": "In our tests of HSE06 on 19 crystals without moments, the electronic permittivity was typically 2% from the measured one, and at worst 35% too low."}, "notes": ["The indices and the reflectance, at normal incidence, hold well below the gap and above the vibrations, and the polarisability is by Clausius and Mossotti's relation. A single permittivity is a mean over directions, and the single index and the reflectance follow from the mean electronic permittivity. The principal indices are listed lowest first, and the birefringence is their spread.", "Tensors have x along a and y in the plane of a and b, and a Born tensor is that of the atom at its site's listed position, with a row for each direction of the field. An element's sites are numbered in the structure's order.", "The values leave out spin–orbit coupling.", "The remaining notes are on the crystal's structure and ground state.", "Without spin–orbit coupling, the gap in r²SCAN+rVV10 of a compound of Pb, Bi or Po can be far wider than the real one, as it is in PbTe and Bi₂Te₃.", "With spin–orbit coupling a gap in r²SCAN+rVV10 is usually too narrow, so it needn't be nearer the real one than the gap without."], "caution": "Some of these results are doubtful; see the notes after them.", "values": {"electronic_permittivity": 4.84, "refractive_index": 2.2, "principal_refractive_indices": [2.073, 2.244, 2.278], "birefringence": 0.204, "reflectance_below_the_gap": 0.141, "electronic_polarisability_Å3_per_formula_unit": 54.4, "electronic_permittivity_tensor": [[4.77, 0, -0.35], [0, 5.19, 0], [-0.35, 0, 4.56]], "born_charges_e": [{"site": "Bi1", "mean": 5.07, "tensor": [[5.66, 0, -0.71], [0, 5.54, 0], [-0.13, 0, 4.0]]}, {"site": "Bi2", "mean": 5.1, "tensor": [[4.45, 0, -0.45], [0, 5.58, 0], [-0.36, 0, 5.28]]}, {"site": "Te1", "mean": 5.34, "tensor": [[4.65, 0, -0.56], [0, 6.48, 0], [-0.76, 0, 4.9]]}, {"site": "Te2", "mean": 4.64, "tensor": [[4.18, 0, -0.17], [0, 6.53, 0], [-0.5, 0, 3.2]]}, {"site": "Cl1", "mean": -1.89, "tensor": [[-2.59, 0, 0.02], [0, -1.85, 0], [0.05, 0, -1.23]]}, {"site": "Cl2", "mean": -1.8, "tensor": [[-1.84, 0, 0.52], [0, -1.58, 0], [0.37, 0, -1.98]]}, {"site": "Cl3", "mean": -1.8, "tensor": [[-2.78, 0, -0.22], [0, -0.78, 0], [-0.07, 0, -1.84]]}, {"site": "O1", "mean": -2.97, "tensor": [[-2.28, 0, 0.07], [0, -5.22, 0], [0.39, 0, -1.41]]}, {"site": "O2", "mean": -2.38, "tensor": [[-1.01, 0, 0.67], [0, -1.07, 0], [-0.36, 0, -5.04]]}, {"site": "O3", "mean": -2.84, "tensor": [[-2.73, 0, -0.13], [0, -4.92, 0], [0.56, 0, -0.86]]}, {"site": "O4", "mean": -2.54, "tensor": [[-3.02, 0, -0.57], [0, -3.83, 0], [0.35, 0, -0.77]]}, {"site": "O5", "mean": -2.35, "tensor": [[-1.17, 0, 1.19], [0, -3.02, 0], [0.41, 0, -2.86]]}]}, "structure": {"cell": {"a": 15.31, "b": 4.046, "c": 13.225, "beta": 97.77}, "sites": [["Bi", "2a", 0, 0, 0], ["Bi", "4i", 0.2152, 0, 0.8071], ["Te", "4i", 0.1613, 0, 0.5046], ["Te", "4i", 0.4753, 0, 0.2307], ["Cl", "2d", 0, 0.5, 0.5], ["Cl", "4i", 0.1569, 0, 0.2748], ["Cl", "4i", 0.176, 0, 0.0248], ["O", "4i", 0.0569, 0, 0.8021], ["O", "4i", 0.1644, 0, 0.6435], ["O", "4i", 0.2922, 0, 0.5001], ["O", "4i", 0.3492, 0, 0.1994], ["O", "4i", 0.49, 0, 0.8996]], "relaxed_in": "r²SCAN+rVV10", "starting_structure": "a measured one from the Crystallography Open Database"}, "ground_state": {"method": "r²SCAN+rVV10", "program": "dft", "energy_above_hull_meV_per_atom": 10, "magnetic_order": "none"}, "notes_on_the_results": {"notes": ["Those differ slightly, which adds to the error of any difference between the runs, and can by itself fail a check.", "The field's k-mesh was a little too coarse. So HSE06's response is corrected by two thirds of the change that r²SCAN shows from that mesh to a converged one, since HSE06's electronic permittivity changed by about that share in our tests. Uncorrected, the mean electronic permittivity is 4.78.", "Light that passes straight through the layers has indices of 2.227 and 2.278, which differ by 0.051.", "The structure's stability wasn't tested in HSE06. In r²SCAN+rVV10 a vibration at Γ is imaginary, at 53i cm⁻¹."]}, "run_times": {"this_property": ["HSE06 single point (22 atoms, 10 k-points): 11 s on 16 vCPUs (Intel Xeon).", "HSE06 DFPT permittivity and Born charges with their ground state (22 atoms, 10 k-points): 13 min on 16 vCPUs (Intel Xeon).", "r²SCAN DFPT permittivity and Born charges with their ground state (22 atoms, 10 k-points): 87 s on 16 vCPUs (Intel Xeon).", "r²SCAN DFPT permittivity and Born charges with their ground state (22 atoms, 24 k-points, further k-points of its own for the field's response): 44 s on 16 vCPUs (AMD EPYC).", "Together these used 4.0 vCPU-hours."]}}